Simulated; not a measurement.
{"formula": "Al2TeSe2", "space_group": "I4_1md", "property": "point defect", "of": {"defect": "interstitial Te"}, "method": {"name": "HSE06 supercell at one k-point, with the atoms held where r²SCAN+rVV10 left them after a search in PBEsol, and corrected for its size", "program": "VASP 6.6.1, with our DFT code for the band gap and the permittivities, and pydefect 0.10.1 for the correction"}, "notes": ["Charges from +4 to −2 were calculated, in a supercell of 50 atoms whose images lie 10.7 Å apart. There, at one mean-value k-point, away from Γ, VASP relaxed 34 defect structures with PBEsol, and then, with r²SCAN+rVV10, the best at each charge that the defect held. A relaxation stops, often at its first step in the second functional, once it is predicted to gain under 4 meV more in the first or 8 meV in the second, and that gain is counted. One that runs out of steps may have up to 50 meV left. The size correction (after Kumagai and Oba) uses a static permittivity of 6.8 to 8.1 by axis.", "Each charge's spin was chosen at a k-point that splits degenerate levels, and in PBEsol unless another came close there, so a higher one may be the true one. Only its likeliest places were calculated, so a lower one may have been missed. Only the nearest neighbours are listed, so longer bonds may be left out.", "The remaining notes are on the crystal's structure and ground state.", "The gap in r²SCAN+rVV10 is typically 20 to 30% too narrow, by our tests.", "With spin–orbit coupling a gap in r²SCAN+rVV10 is usually too narrow, so it needn't be nearer the real one than the gap without."], "caution": "Some of these results are doubtful; see the notes after them.", "values": {"host_band_gap_eV": 3.29, "stable_charges": [2, 0, -1, -2], "transition_levels": [{"charges": "+2/0", "above_valence_band_eV": 0.4, "below_conduction_band_eV": 2.88}, {"charges": "0/-1", "above_valence_band_eV": 2.52, "below_conduction_band_eV": 0.77}, {"charges": "-1/-2", "above_valence_band_eV": 2.81, "below_conduction_band_eV": 0.48}]}, "structure": {"cell": {"a": 7.27, "c": 10.669}, "sites": [["Al", "8b", 0, 0.2213, 0], ["Te", "4a", 0, 0, 0.6017], ["Se", "8b", 0, 0.25, 0.2249]], "relaxed_in": "r²SCAN+rVV10", "starting_structure": "a calculated one, made by putting other elements into a structure from the Materials Project or the Crystallography Open Database and relaxing it with the learned potential PET-OMat"}, "ground_state": {"method": "r²SCAN+rVV10", "program": "our DFT code", "energy_above_hull_meV_per_atom": 0, "magnetic_order": "none"}, "notes_on_the_results": {"notes": ["VASP then ran HSE06 on seven of the defect's structures and on the perfect cell, with the atoms held. Those are the states that were stable in r²SCAN or might become so, and the hybrid hasn't tested any other charge. The valence-band top is the perfect cell's highest level, moved by r²SCAN's step from its k-point to the true top, and the gap of 3.3 eV is HSE06's by our DFT code. These values leave out spin–orbit coupling, which narrows the ground state's gap by 0.12 eV.", "As the Fermi level rises through the gap, the defect's charge goes from +2 to 0, then −1, then −2. (+2/0) lies 0.40 eV above the valence-band top and 2.88 eV below the conduction-band bottom. It takes more than one electron at once (negative U), and there the charge +1 lies 0.29 eV higher. (0/−1) lies 2.52 eV above the valence-band top and 0.77 eV below the conduction-band bottom. (−1/−2) lies 2.81 eV above the valence-band top and 0.48 eV below the conduction-band bottom.", "Counting from the valence-band top, the study from r²SCAN+rVV10's energies, in the same gap, has (+2/0) at 0.39 eV; (0/−1) at 2.49 eV; (−1/−2) at 2.88 eV.", "At a charge of −2, it has 2 Al at 2.60 to 2.64 Å, and one Te atom has moved 1.8 Å away from it. At a charge of −1, with one unpaired electron and 83% of the atoms' spin on two Te, it has 2 Al at 2.65 to 2.68 Å and 1 Te at 3.10 Å, and one Te atom has moved 1.7 Å away from it. At a charge of 0, it has 3 Al at 2.72 to 3.23 Å and 2 Te at 2.89 to 2.95 Å, and 2 Te atoms have moved 0.7 to 0.9 Å away from it. At a charge of +2, it has 3 Te at 2.75 to 3.18 Å and 1 Se at 2.90 Å, and one Te atom has moved 1.2 Å away from it.", "HSE06 often makes so wide a gap too narrow, by a few tenths of an eV or, in the widest, by over 2 eV, so levels may lie further from one edge or both than is given, and one just inside the true gap may be missed."], "on_the_method": {"known_error": "This sort of defect wasn't checked systematically, but donors' levels deeper than 0.1 eV were 0.3 eV from measured ones on average, and anion vacancies' 0.5 eV."}}, "run_times": {"this_property": ["Our DFT code, r²SCAN single point, 2 runs (10 atoms): 10 s (75 k-points) and 13 s (5×5×5 k-mesh) on 4 vCPUs (AMD EPYC).", "Our DFT code, r²SCAN single point with band energies, 2 runs (10 atoms, 75 k-points): 21 s (bands at 43 k-points) and 21 s (bands at 28 k-points) on 4 vCPUs (AMD EPYC).", "Our DFT code, HSE06 single point with band energies (10 atoms, 75 k-points, bands at 2 k-points): 1.7 min on 16 vCPUs (Intel Xeon).", "Our DFT code, r²SCAN single point with band energies (10 atoms, 75 k-points, bands at 4 k-points): 13 s on 4 vCPUs (Intel Xeon).", "Our DFT code, r²SCAN DFPT Γ-point phonons, permittivity and Born charges with their ground state (10 atoms, 75 k-points, further k-points of its own for the field's response): 65 s on 16 vCPUs (Intel Xeon).", "pydefect, finite-size charge corrections, 41 runs: 1 to 3 s each on 4 vCPUs, summing to 72 s.", "Its runs, timed or not, include those on the perfect crystal, and the semilocal search for the defect's structures."]}}